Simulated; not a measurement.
{"formula": "SrAg2SiSe2S2", "space_group": "C2", "property": "infrared spectrum", "method": {"name": "r²SCAN, from the harmonic vibrations at Γ and the Born charges", "program": "dft", "known_error": "In our tests of r²SCAN on 200 measured infrared and Raman lines of 41 crystals, half of the frequencies were within 1.6% and nine in ten within 7%, soft ones worst, but no intensity was compared with a measurement."}, "notes": ["By symmetry, the optical modes are 10A + 11B, seen in both Raman and infrared spectra.", "Only a few kinds of bond are examined in naming a mode's motion, so it may also stretch others.", "The lines are at their harmonic, transverse frequencies. Stability away from Γ wasn't calculated. Intensities are areas, averaged over directions and for a mole of the formula as it's written. A relative one has the largest as 100. Brackets give the direction of the field that is absorbed. Only the main shares of the kinetic energy are given.", "The remaining notes are on the crystal's structure and ground state.", "r²SCAN puts Cu's and Ag's filled d levels too high, so such a compound's gap is typically 0.6 to 1.1 eV too narrow, and can close."], "caution": "Some of these results are doubtful; see the notes after them.", "structure": {"cell": {"a": 10.352, "b": 6.9, "c": 7.039, "beta": 131.32}, "sites": [["Ag", "4c", 0.1958, 0, 0.6815], ["Sr", "2a", 0, 1.0045, 0], ["Si", "2b", 0, 0.4922, 0.5], ["Se", "4c", 0.1583, 0.6876, 0.849], ["S", "4c", 0.1621, 0.3183, 0.4833]], "relaxed_in": "r²SCAN", "starting_structure": "a calculated one from the Open Quantum Materials Database"}, "values": {"infrared_active_lines": 21, "strongest_line_cm-1": 473, "its_intensity_km_per_mol": 521, "total_intensity_km_per_mol": 2176, "highest_polar_longitudinal_frequency_cm-1": 532, "lines": [{"frequency_cm-1": 46, "symmetry": "B (⊥ b)", "relative_intensity": 0, "raman_active": true, "kinetic_energy": "Ag 50%, Se 28%, Sr 19%"}, {"frequency_cm-1": 49, "symmetry": "A (∥ b)", "relative_intensity": 0, "raman_active": true, "kinetic_energy": "Sr 41%, Ag 38%, Se 16%"}, {"frequency_cm-1": 50, "symmetry": "B (⊥ b)", "relative_intensity": 3, "raman_active": true, "kinetic_energy": "Ag 52%, S 17%, Sr 15%"}, {"frequency_cm-1": 53, "symmetry": "A (∥ b)", "relative_intensity": 0, "raman_active": true, "kinetic_energy": "Ag 93%"}, {"frequency_cm-1": 61, "symmetry": "A (∥ b)", "relative_intensity": 4, "raman_active": true, "kinetic_energy": "Ag 74%"}, {"frequency_cm-1": 75, "symmetry": "B (⊥ b)", "relative_intensity": 33, "raman_active": true, "kinetic_energy": "Sr 53%, Se 21%, Ag 16%"}, {"frequency_cm-1": 92, "symmetry": "B (⊥ b)", "relative_intensity": 2, "raman_active": true, "kinetic_energy": "Ag 65%, Se 15%"}, {"frequency_cm-1": 104, "symmetry": "A (∥ b)", "relative_intensity": 19, "raman_active": true, "kinetic_energy": "Se 49%, Sr 28%, S 19%"}, {"frequency_cm-1": 124, "symmetry": "B (⊥ b)", "relative_intensity": 32, "raman_active": true, "kinetic_energy": "Sr 66%, Se 24%"}, {"frequency_cm-1": 140, "symmetry": "B (⊥ b)", "relative_intensity": 4, "raman_active": true, "kinetic_energy": "S 46%, Se 26%, Ag 18%"}, {"frequency_cm-1": 141, "symmetry": "A (∥ b)", "relative_intensity": 2, "raman_active": true, "kinetic_energy": "Se 42%, S 42%"}, {"frequency_cm-1": 165, "symmetry": "A (∥ b)", "relative_intensity": 0, "raman_active": true, "kinetic_energy": "Se 65%, S 27%"}, {"frequency_cm-1": 167, "symmetry": "A (∥ b)", "relative_intensity": 3, "raman_active": true, "kinetic_energy": "Se 48%, Ag 31%, S 20%"}, {"frequency_cm-1": 170, "symmetry": "B (⊥ b)", "relative_intensity": 2, "raman_active": true, "kinetic_energy": "Se 58%, S 29%"}, {"frequency_cm-1": 202, "symmetry": "B (⊥ b)", "relative_intensity": 12, "raman_active": true, "kinetic_energy": "S 49%, Se 38%"}, {"frequency_cm-1": 259, "symmetry": "A (∥ b)", "relative_intensity": 13, "raman_active": true, "kinetic_energy": "S 80%"}, {"frequency_cm-1": 269, "symmetry": "B (⊥ b)", "relative_intensity": 11, "raman_active": true, "kinetic_energy": "S 79%"}, {"frequency_cm-1": 302, "symmetry": "A (∥ b)", "relative_intensity": 8, "raman_active": true, "kinetic_energy": "S 52%, Se 25%, Si 23%"}, {"frequency_cm-1": 405, "symmetry": "B (⊥ b)", "relative_intensity": 69, "raman_active": true, "kinetic_energy": "Si 84%, Se 15%"}, {"frequency_cm-1": 473, "symmetry": "A (∥ b)", "relative_intensity": 100, "raman_active": true, "kinetic_energy": "Si 57%, S 42%", "motion": "stretches Si–S"}, {"frequency_cm-1": 508, "symmetry": "B (⊥ b)", "relative_intensity": 98, "raman_active": true, "kinetic_energy": "Si 62%, S 38%", "motion": "stretches Si–S"}]}, "ground_state": {"method": "r²SCAN", "program": "dft", "energy_above_hull_meV_per_atom": 22, "magnetic_order": "none"}, "notes_on_the_results": {"notes": ["The second strongest line, at 508 cm⁻¹, is 98% as strong as the strongest, so a small error could make them change places.", "The Born charges, as means over directions and each element's atoms, are 1.10 for Ag, 2.70 for Sr, 2.77 for Si, −1.84 for Se and −2.00 for S. A line's dipole needn't follow from the mean Born charges, since their principal values run from 0.63 to 1.46 for Ag, from −2.46 to −1.30 for Se and from −2.77 to −1.49 for S."]}, "run_times": {"this_property": ["r²SCAN DFPT Γ-point phonons, permittivity and Born charges with their ground state (8 atoms, 5×5×5 k-mesh, further k-points of its own for the field's response): 58 s on 16 vCPUs (AMD EPYC)."]}}